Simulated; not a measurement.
{"fragment": "CH2C(CH)OH", "formula": "C3H4O", "face": "Rh(111)", "about": "Part of a network of reactions for the thermal atomic layer deposition of Rh on itself. The slab was cut from the crystal at rev-vdW-DF2's lattice (a = 3.811 Å), and is 6.6 Å thick, with its lowest 50% of atoms held. In rev-vdW-DF2's tests of this slab with Cl, CO and an adatom, a finer k-mesh than the energies' moved an energy of adsorption by up to 0.01 eV (0.6%), a wider cell (where the site was the same) by 0.04 eV (2.1%), and more held layers by 0.06 eV (3.0%), where the percentages are of those energies' mean size. The clean slab has no moment in rev-vdW-DF2, but r²SCAN+rVV10 has a magnetic state that is 3 meV an atom lower, which isn't used.", "method": "Plane-wave PAW DFT. rev-vdW-DF2 made the structures and vibrations, from starts that learned potentials proposed, and r²SCAN+rVV10, optB88-vdW and RPBE are single points on those structures. optB88-vdW is close kin to rev-vdW-DF2, so their agreement shows little, and RPBE has no dispersion, so it binds large fragments too weakly. A star marks what is adsorbed. Each fragment is alone in its cell on a clean face, where a film that grows is crowded and rough. Energies are electronic, with no zero-point energy unless they say so. The slab is Rh64, with its lowest 32 atoms held, in a cell of 1.01 nm² by 22.5 Å, with a dipole correction. Its k-mesh is 2×2 shifted for structures and 3×3 shifted for energies, which are extrapolated from a Gaussian smearing of 0.2 eV. Each energy had a search for lower electronic states. rev-vdW-DF2's also tested for a magnet, and the other methods have spin only where it found one. Free molecules and solids were relaxed in rev-vdW-DF2 too, in cells and meshes of their own, and each method has one cutoff for them and the slab. Atoms count as bonded within 1.22 times the sum of their covalent radii plus 0.1 Å, and hollows of different stacking aren't told apart. Wavenumbers are with the slab held still, so by the reduced mass the stretch of a bond to one of its atoms is too low, by up to about half where that atom is much the lighter.", "search": "The learned potential PET-MAD relaxed 56 starts, which were made by docking it at random sites. It then tried 32 changes to the lowest. Another learned potential relaxed 96 more starts. DFT relaxed 3 of the proposed structures.", "known_errors": ["Against 9 binding energies of H, O and small molecules on Ru, Rh and Ir, derived from measurements, the mean absolute error was 0.33 eV (29% of the mean size) in rev-vdW-DF2, 0.49 (43%) in r²SCAN+rVV10, 0.33 (29%) in optB88-vdW and 0.29 (25%) in RPBE. In rev-vdW-DF2, all of them were too strong. RPBE's error is mostly that of NH₃ and two alkanes, which it binds too weakly or not at all. In rev-vdW-DF2, 7 differences between them of over 0.2 eV (0.61 on average) were 25% off, and 100% had the right sign. So rev-vdW-DF2 missed our pass mark (0.2 eV and 25%, with differences under 50% off and 85% right in sign). Trends between faces are barely tested. No measured case had a halogen, a precursor or a large ligand, or was on Mo or a compound.", "A random 75 early fragments were searched again, about three times as hard and from another seed. In rev-vdW-DF2 that found a state over 0.1 eV lower (3% of a mean formation energy) in 6 of them, by at most 0.8 eV. The larger ones among them had had about 50 to 65 starts on PET-MAD, where later ones have 112."], "formation_energy_eV": {"reaction": "3 CH4(g) + H2O(g) → CH2C(CH)OH* + 5 H2(g)", "rev-vdW-DF2": 2.7, "r²SCAN+rVV10": 2.89, "optB88-vdW": 2.76, "RPBE": 4.19, "range": "1.49 eV, 48% of their mean size (0.19 eV without RPBE)", "signs": "agree"}, "in_rev-vdW-DF2": {"bonded": "C to 3 Rh; C to 1 Rh (×2)", "bonds_to_the_slab_Å": {"C1–Rh(s)": [2.01, 2.15, 2.35], "C3–Rh(s)": [2.23], "C4–Rh(s)": [2.1]}, "own_bonds_Å": {"C1–H2": 1.12, "C1–C3": 1.44, "C3–C4": 1.47, "C4–H5": 1.1, "C4–H6": 1.1, "C3–O7": 1.37, "O7–H8": 0.98}, "bader_charge_e": -0.25, "bader_charges_e": {"C1": -0.3, "H2": 0.04, "C3": 0.5, "C4": -0.09, "H5": 0.04, "H6": 0.05, "O7": -1.05, "H8": 0.56}, "work_function_eV": {"clean": 5.43, "with_it": 5.02}, "d_band_centre_of_the_bonded_atoms_when_clean_eV": -1.77, "largest_move_of_a_slab_atom_Å": 0.12, "wavenumbers_cm-1": "92 114 145 253 335 371 443 466 558 585 618 701 831 971 1010 1056 1128 1246 1356 1387 2763 2942 3025 3572", "poses_and_their_eV_above_it_on_the_structures_mesh": [["C to 3 Rh; C to 1 Rh (×2)", 0.0], ["C to 3 Rh; C to 1 Rh (×2)", 0.04], ["C to 2 Rh; C to 1 Rh (×2)", 0.05]], "structure_Å": "C1 0.00 0.00 1.54; H2 -0.81 0.53 2.11; C3 0.51 -1.19 2.17; C4 1.94 -1.53 2.14; H5 2.15 -2.48 2.65; H6 2.58 -0.72 2.51; O7 -0.21 -1.87 3.11; H8 -1.17 -1.71 2.96; Rh(s) -0.22 -1.58 0.09; Rh(s) -1.62 0.80 0.04; Rh(s) 1.11 0.82 0.07; Rh(s) 2.48 -1.58 0.11"}, "run_times": ["a search for a fragment's poses with the learned potential PET-MAD (72 atoms): 156 s on 16 vCPUs (AMD EPYC).", "relaxations with a learned potential, and not DFT (72 atoms): 10 s on one shared H100.", "rev-vdW-DF2 relaxation of a slab, 4 runs (64 to 72 atoms): 27 to 105 s each on 16 vCPUs (AMD EPYC).", "rev-vdW-DF2 single point on a slab, with a search for lower electronic states, 4 runs (64 to 72 atoms): 21 to 262 s each on 16 vCPUs (AMD EPYC).", "r²SCAN+rVV10 single point on a slab, with a search for lower electronic states, 2 runs (64 to 72 atoms): 103 to 124 s each on 16 vCPUs (AMD EPYC).", "optB88-vdW single point on a slab, with a search for lower electronic states, 2 runs (64 to 72 atoms): 43 to 47 s each on 16 vCPUs (AMD EPYC).", "RPBE single point on a slab, with a search for lower electronic states, 2 runs (64 to 72 atoms): 26 to 33 s each on 16 vCPUs (AMD EPYC).", "rev-vdW-DF2 force constants of an adsorbate by finite differences in the DFT code, 2 runs (72 atoms): 286 to 358 s each on 16 vCPUs (AMD EPYC)."]}